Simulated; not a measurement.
{"material": "amorphous SiO₂/largely crystalline HfO₂ with an oxide layer of Rb, at 10.9×10¹⁴ cations/cm²", "family": "thinner and thicker dipole layers between amorphous silica and largely crystalline hafnia", "design": {"dopant": "Rb", "codopant": null, "share": 50, "cations": 12}, "added_cations_1e14_per_cm2": {"Rb": 10.88}, "method": "Learned potentials made this structure. NEP89 quenched the two films, and PET-MAD relaxed them, and then, with every mass set to 25 u, melted the middle of the stack at 5000 K, held it at 3200 K for 4.5 ps, cooled it to 1400 K in 9 ps and then to 100 K, and relaxed it. r²SCAN at 500 eV (PAW, Γ point, dipole correction) then relaxed it for up to 12 steps, towards 0.12 eV/Å. Atoms tagged 0 stayed where the potentials put them, and those tagged 2 moved as one body. The undoped stacks' and crystalline oxides' values were calculated beforehand in the DFT code, with the same PAW files. A threshold shift is the vacuum step of a blank, which is the same stack with a layer of HfO₂, less this stack's. The blank's layer has as many cations as this one. What HSE06 adds to the blank is taken from a blank with eight. No cell was tested for whether bonds still join the silica to the hafnia.", "check_against_measurements": "At this dose the method failed its check. With La, Al and Y, mean shifts from the blank were 0.37 V off, where predicting no shift gives 0.29, though the three came out in the measured order. From the stack with no layer, which wasn't the check's zero, they were 0.20 V off. The measured values were interpolated or scaled from other doses, and the other elements and quantities are unchecked at this one. No measured shift was compared for Rb.", "limits": "There is no silicon channel, gate metal or fixed charge, and the layer was put at the interface by hand. The potentials have no explicit long-range electrostatics. PET-MAD's energies favour large dipoles more than r²SCAN's do, so it probably exaggerates differences between layers. The slab's free faces can set its gap. The melt's height is fixed by an assumed volume for each oxide, which the added thickness mostly repeats.", "note": "This is one small glass. Its step scatters from glass to glass by 0.6 to 1.2 V, depending on the layer, so only the mean of many is a prediction. A state's shares are as the DFT code divides it among the atoms, and another division would give other shares.", "zero_of_the_shifts": "The blank only adds HfO₂ to HfO₂, which should shift nothing, yet its vacuum step lies 0.41 ± 0.05 V from that of the stack with no layer, for an unknown cause. So the zero of these shifts is unsure by about that much, and those from the blank were mostly more negative than the measured ones.", "threshold_shift_of_all_cells_V": {"mean": -2.973, "standard_error": 0.124, "cells": 98, "mean_from_the_stack_with_no_layer": -2.576}, "r2SCAN": {"vacuum_step_hafnia_less_silica_eV": 1.339, "slab_gap_eV": 2.664, "highest_filled_state_shares": {"O": 0.95, "Si": 0.0, "Hf": 0.04, "Rb": 0.0}, "lowest_empty_state_shares": {"O": 0.54, "Si": 0.14, "Hf": 0.0, "Rb": 0.31}, "threshold_shift_V": -2.89, "largest_force_left_eV_per_angstrom": 0.103, "dopants": {"Rb": {"effective_coordination_number": 4.67, "oxygen_bond_angstrom": 2.809, "share_of_its_oxygens_on_Si": 0.67, "share_of_its_oxygens_on_Hf": 0.46}}, "Si_O_Si_bridges": 42, "oxygens_on_one_Si": 12, "O_O_bonds": 0}, "structure_from_the_learned_potentials": {"cell_angstrom": [10.5, 10.5, 31.0], "elements": "O Si Si O O O Si O O O O Si O Si Si O Si Si O O O Si Si O O O O O O O O O Si O O O Si Si O O O Si O O O O Si O Si O Si O O O O Si O O Si Si O O Si Si O O Si O Si O O O Hf O O Hf O O Hf O O O Hf Hf Hf O O Hf O O Hf O O Hf O O O Hf O O O O O O Hf Hf O O O O O O O O O O O Hf Hf O O O O O O Hf Hf O O Hf O O Hf Hf Hf O O O O Hf O Hf Hf Hf O Rb O Rb Rb O Rb O O Rb O Rb Rb Rb Rb Rb Rb Rb", "tags": "110111100111101011111011101101111001010000000011000001100111110010010000122122112221122122111222111111122111211212221221112122122211222221111221111111111111111111", "positions_angstrom": [[1.657, 2.798, 9.744], [1.652, 7.971, 9.464], [0.545, 3.571, 8.908], [3.28, 0.868, 9.325], [0.293, 7.334, 10.043], [8.431, 1.597, 9.904], [8.882, 10.367, 18.091], [4.433, 6.752, 5.321], [5.133, 9.379, 5.817], [0.549, 0.59, 9.898], [4.865, 5.511, 9.592], [9.97, 6.051, 10.538], [9.748, 8.322, 13.135], [8.955, 9.348, 6.958], [10.255, 6.16, 16.326], [5.259, 4.156, 5.377], [0.139, 6.998, 13.224], [2.812, 8.267, 12.18], [9.894, 5.934, 12.165], [5.691, 1.849, 10.038], [10.456, 4.591, 10.05], [8.358, 6.497, 8.212], [9.3, 9.815, 12.569], [7.241, 2.557, 12.118], [9.754, 0.812, 17.147], [4.256, 7.725, 7.759], [8.573, 6.425, 9.822], [2.321, 8.813, 10.661], [6.817, 6.023, 8.135], [7.949, 10.146, 13.291], [4.165, 7.488, 12.33], [4.972, 6.059, 19.718], [4.9, 0.492, 9.492], [9.848, 2.943, 7.934], [9.446, 10.3, 8.172], [0.237, 6.388, 14.711], [4.066, 5.213, 5.755], [1.737, 0.522, 13.135], [5.896, 3.523, 7.788], [5.955, 1.586, 5.862], [10.474, 4.151, 5.645], [6.244, 3.152, 6.242], [1.408, 8.662, 7.995], [2.59, 8.597, 5.754], [10.284, 9.016, 6.032], [8.441, 7.936, 7.532], [7.133, 2.44, 10.555], [5.084, 9.854, 10.535], [6.064, 0.06, 6.476], [7.864, 3.404, 6.055], [1.165, 8.214, 6.462], [2.559, 4.74, 5.308], [1.379, 4.453, 7.811], [9.116, 9.753, 10.906], [8.68, 6.563, 16.404], [1.242, 4.994, 6.259], [0.971, 6.608, 6.291], [2.531, 6.586, 9.359], [1.988, 1.256, 10.179], [9.45, 0.332, 9.713], [0.11, 0.272, 12.9], [7.07, 4.033, 9.977], [9.262, 3.897, 6.719], [3.867, 6.323, 8.548], [8.676, 0.638, 19.644], [5.434, 0.229, 7.975], [4.122, 8.143, 6.16], [1.623, 7.167, 12.627], [6.134, 4.733, 8.849], [9.126, 5.378, 7.361], [7.634, 10.082, 6.319], [3.843, 5.244, 7.354], [3.505, 2.358, 20.437], [5.541, 7.637, 23.876], [5.54, 10.36, 23.682], [1.86, 10.22, 21.357], [9.04, 7.636, 23.874], [7.292, 5.15, 25.637], [7.944, 4.616, 16.64], [7.436, 1.253, 22.004], [9.043, 10.36, 23.683], [0.29, 2.71, 25.687], [9.04, 3.858, 25.264], [9.055, 5.308, 21.454], [7.423, 2.227, 20.251], [3.79, 5.151, 25.637], [9.039, 2.386, 23.874], [5.509, 4.418, 18.57], [3.79, 7.959, 25.689], [7.29, 2.709, 25.692], [9.03, 10.171, 21.568], [0.251, 0.866, 22.042], [5.526, 1.286, 20.143], [9.042, 9.107, 25.266], [0.291, 7.959, 25.689], [0.291, 10.401, 25.64], [9.476, 6.287, 19.794], [2.136, 5.083, 21.545], [4.008, 3.178, 18.512], [2.151, 8.824, 19.504], [3.587, 9.077, 21.77], [7.28, 6.137, 21.991], [7.427, 10.027, 17.494], [0.29, 5.151, 25.637], [2.041, 3.857, 25.264], [3.647, 7.738, 20.277], [0.09, 8.936, 21.092], [2.282, 0.912, 19.836], [7.29, 10.4, 25.639], [3.787, 6.469, 22.022], [1.778, 3.442, 20.628], [9.042, 5.11, 23.68], [6.269, 3.921, 20.417], [2.041, 10.36, 23.682], [5.541, 5.111, 23.681], [5.541, 2.386, 23.877], [7.278, 9.223, 21.511], [5.541, 3.857, 25.264], [7.29, 6.522, 24.163], [0.341, 5.961, 22.1], [7.656, 3.923, 14.945], [5.12, 8.982, 19.778], [2.041, 2.385, 23.874], [9.719, 9.005, 18.475], [3.791, 2.71, 25.69], [3.79, 1.27, 24.165], [5.439, 5.276, 21.612], [7.291, 7.959, 25.691], [2.04, 5.111, 23.681], [2.041, 9.107, 25.265], [8.879, 3.48, 20.829], [6.108, 5.44, 16.995], [0.29, 6.521, 24.163], [5.542, 9.107, 25.266], [0.289, 1.271, 24.164], [2.04, 7.637, 23.873], [3.79, 10.401, 25.64], [3.953, 3.929, 21.723], [7.269, 3.289, 18.136], [0.42, 7.633, 19.349], [2.039, 6.333, 19.975], [7.29, 1.271, 24.165], [3.79, 6.522, 24.163], [5.456, 10.151, 21.426], [2.55, 9.582, 13.143], [6.378, 4.958, 12.932], [2.042, 1.371, 14.422], [7.741, 1.298, 15.444], [1.302, 9.713, 16.488], [3.722, 1.082, 22.041], [2.888, 4.752, 11.571], [10.133, 4.545, 16.564], [0.725, 6.95, 17.328], [2.26, 3.464, 16.228], [2.283, 1.323, 11.777], [0.119, 2.733, 18.815], [9.707, 3.103, 13.3], [4.795, 0.241, 17.798], [7.137, 8.327, 15.313], [7.251, 7.638, 18.967], [5.3, 0.646, 12.86], [6.587, 7.986, 11.101]]}, "structure_after_r2SCAN": {"cell_angstrom": [10.5, 10.5, 31.0], "elements": "O Si Si O O O Si O O O O Si O Si Si O Si Si O O O Si Si O O O O O O O O O Si O O O Si Si O O O Si O O O O Si O Si O Si O O O O Si O O Si Si O O Si Si O O Si O Si O O O Hf O O Hf O O Hf O O O Hf Hf Hf O O Hf O O Hf O O Hf O O O Hf O O O O O O Hf Hf O O O O O O O O O O O Hf Hf O O O O O O Hf Hf O O Hf O O Hf Hf Hf O O O O Hf O Hf Hf Hf O Rb O Rb Rb O Rb O O Rb O Rb Rb Rb Rb Rb Rb Rb", "tags": "110111100111101011111011101101111001010000000011000001100111110010010000122122112221122122111222111111122111211212221221112122122211222221111221111111111111111111", "positions_angstrom": [[1.67, 2.81, 9.734], [1.638, 7.971, 9.469], [0.545, 3.571, 8.908], [3.259, 0.858, 9.321], [0.269, 7.304, 9.977], [8.388, 1.593, 9.862], [8.362, 10.49, 17.839], [4.433, 6.752, 5.321], [5.133, 9.379, 5.817], [0.517, 0.625, 9.87], [4.861, 5.504, 9.584], [9.948, 6.042, 10.522], [9.798, 8.373, 13.044], [8.955, 9.348, 6.958], [9.92, 6.322, 16.194], [5.259, 4.156, 5.377], [0.099, 7.01, 13.188], [2.713, 8.317, 12.222], [9.842, 5.947, 12.135], [5.659, 1.828, 10.048], [10.445, 4.587, 10.038], [8.358, 6.497, 8.212], [9.208, 9.815, 12.528], [7.218, 2.513, 12.118], [9.251, 0.911, 16.876], [4.256, 7.725, 7.759], [8.542, 6.407, 9.821], [2.251, 8.835, 10.674], [6.817, 6.023, 8.135], [7.791, 10.008, 13.166], [4.129, 7.669, 12.415], [4.461, 6.237, 19.409], [4.875, 0.483, 9.479], [9.848, 2.943, 7.934], [9.446, 10.3, 8.172], [0.144, 6.362, 14.643], [4.066, 5.213, 5.755], [1.565, 0.576, 13.125], [5.896, 3.523, 7.788], [5.955, 1.586, 5.862], [10.474, 4.151, 5.645], [6.244, 3.152, 6.242], [1.408, 8.662, 7.995], [2.59, 8.597, 5.754], [10.284, 9.016, 6.032], [8.441, 7.936, 7.532], [7.108, 2.412, 10.559], [5.07, 9.806, 10.47], [6.064, 0.06, 6.476], [7.864, 3.404, 6.055], [1.165, 8.214, 6.462], [2.559, 4.74, 5.308], [1.379, 4.453, 7.811], [9.081, 9.745, 10.855], [8.351, 6.703, 16.015], [1.242, 4.994, 6.259], [0.971, 6.608, 6.291], [2.544, 6.601, 9.37], [1.962, 1.259, 10.172], [9.425, 0.342, 9.704], [-0.059, 0.376, 12.839], [7.049, 4.008, 9.974], [9.262, 3.897, 6.719], [3.867, 6.323, 8.548], [8.134, 0.8, 19.353], [5.434, 0.229, 7.975], [4.122, 8.143, 6.16], [1.6, 7.121, 12.588], [6.134, 4.733, 8.849], [9.126, 5.378, 7.361], [7.634, 10.082, 6.319], [3.843, 5.244, 7.354], [3.033, 2.551, 20.121], [5.002, 7.804, 23.573], [5.0, 10.527, 23.379], [1.378, 10.43, 21.074], [8.501, 7.804, 23.571], [6.753, 5.318, 25.334], [7.622, 4.756, 16.492], [6.873, 1.397, 21.712], [8.504, 10.527, 23.38], [-0.249, 2.877, 25.384], [8.501, 4.025, 24.961], [8.51, 5.456, 21.183], [6.907, 2.395, 19.975], [3.25, 5.318, 25.334], [8.499, 2.553, 23.571], [5.092, 4.628, 18.294], [3.25, 8.126, 25.386], [6.751, 2.876, 25.389], [8.511, 10.328, 21.291], [-0.272, 1.044, 21.704], [5.007, 1.471, 19.844], [8.503, 9.274, 24.963], [-0.248, 8.126, 25.386], [-0.248, 10.568, 25.336], [8.909, 6.386, 19.474], [1.617, 5.256, 21.246], [3.624, 3.367, 18.191], [1.587, 9.043, 19.351], [3.117, 9.25, 21.518], [6.743, 6.306, 21.683], [6.913, 10.148, 17.224], [-0.25, 5.318, 25.334], [1.502, 4.024, 24.961], [3.13, 7.941, 20.015], [-0.463, 9.059, 20.905], [1.8, 1.116, 19.504], [6.751, 10.567, 25.336], [3.256, 6.636, 21.715], [1.33, 3.685, 20.195], [8.503, 5.278, 23.377], [5.754, 4.09, 20.144], [1.502, 10.527, 23.379], [5.002, 5.278, 23.378], [5.002, 2.553, 23.574], [6.75, 9.38, 21.195], [5.002, 4.024, 24.961], [6.751, 6.689, 23.86], [-0.194, 6.141, 21.761], [7.409, 3.951, 14.835], [4.568, 9.197, 19.454], [1.502, 2.552, 23.571], [9.185, 9.149, 18.294], [3.252, 2.877, 25.387], [3.251, 1.438, 23.862], [4.902, 5.446, 21.324], [6.752, 8.126, 25.388], [1.5, 5.278, 23.378], [1.502, 9.274, 24.962], [8.36, 3.617, 20.608], [5.793, 5.644, 16.727], [-0.25, 6.688, 23.86], [5.002, 9.274, 24.963], [-0.25, 1.438, 23.861], [1.501, 7.804, 23.57], [3.251, 10.568, 25.337], [3.43, 4.09, 21.445], [6.851, 3.453, 17.922], [-0.129, 7.774, 19.228], [1.537, 6.535, 19.699], [6.75, 1.438, 23.862], [3.251, 6.689, 23.86], [4.954, 10.337, 21.137], [2.328, 9.607, 13.172], [6.482, 5.037, 12.766], [1.849, 1.485, 14.372], [7.307, 1.335, 15.161], [0.959, 9.98, 16.667], [3.159, 1.26, 21.72], [2.884, 4.751, 11.662], [9.779, 4.722, 16.532], [0.3, 7.199, 17.188], [1.817, 3.672, 16.225], [2.226, 1.298, 11.766], [-0.428, 2.772, 18.648], [9.664, 3.152, 13.585], [4.338, 0.476, 17.485], [6.394, 8.261, 15.307], [6.728, 7.832, 18.783], [5.147, 0.566, 12.787], [6.62, 8.045, 11.213]]}, "run_times": ["melt and quench of 2 cells with the learned potential PET-MAD, 64 runs (162 atoms): 3,650 to 7,437 s each on 4 vCPUs (AMD EPYC).", "r²SCAN relaxation, 106 runs (162 atoms): 187 to 972 s each on 16 vCPUs (AMD EPYC, Intel Xeon).", "HSE06 single point, 4 runs (162 atoms): 448 to 1,031 s each on 16 vCPUs (AMD EPYC, Intel Xeon).", "r²SCAN relaxation (162 atoms): 435 s on 16 vCPUs (AMD EPYC)."]}